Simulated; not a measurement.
{"formula": "MgInAlTe4", "space_group": "I-4", "property": "point defect", "of": {"defect": "Sn on In's site"}, "method": {"name": "DD-RSH-CAM supercell at one k-point, with the atoms held where r²SCAN+rVV10 left them after a search in PBEsol, and corrected for its size", "program": "VASP 6.6.1, with our DFT code for the band gap and the permittivities, and pydefect 0.10.1 for the correction", "known_error": "Seventeen donors' levels were 0.19 eV from measured ones on average, but the six deeper than 0.1 eV were 0.4 off and the worst 1.7."}, "notes": ["Charges from +1 to −1 were calculated, in a supercell of 56 atoms whose images lie 12.4 Å apart. There, at one mean-value k-point, away from Γ, VASP relaxed eleven defect structures with PBEsol, and then, with r²SCAN+rVV10, the best at each charge that the defect held. A relaxation stops, often at its first step in the second functional, once it is predicted to gain under 4 meV more in the first or 8 meV in the second, and that gain is counted. One that runs out of steps may have up to 50 meV left. The size correction (after Kumagai and Oba) uses a static permittivity of 9.2 to 10.1 by axis.", "Only the nearest neighbours are listed, so longer bonds may be left out.", "The remaining notes are on the crystal's structure and ground state.", "The gap in r²SCAN+rVV10 is typically 20 to 30% too narrow, by our tests.", "With spin–orbit coupling a gap in r²SCAN+rVV10 is usually too narrow, so it needn't be nearer the real one than the gap without."], "caution": "Some of these results are doubtful; see the notes after them.", "structure": {"cell": {"a": 6.198, "c": 12.212}, "sites": [["Mg", "2a", 0, 0, 0], ["In", "2c", 0, 0.5, 0.25], ["Al", "2b", 0, 0, 0.5], ["Te", "8g", 0.2144, 0.2608, 0.6303]], "relaxed_in": "r²SCAN+rVV10", "starting_structure": "a calculated one, made by putting other elements into a structure from the Materials Project or the Crystallography Open Database and relaxing it with the learned potential PET-OMat"}, "values": {"host_band_gap_eV": 2.51, "stable_charges": [1, 0, -1], "transition_levels": [{"charges": "+1/0", "above_valence_band_eV": 1.47, "below_conduction_band_eV": 1.04}, {"charges": "0/-1", "above_valence_band_eV": 1.69, "below_conduction_band_eV": 0.82}]}, "ground_state": {"method": "r²SCAN+rVV10", "program": "our DFT code", "energy_above_hull_meV_per_atom": 0, "magnetic_order": "none"}, "notes_on_the_results": {"notes": ["VASP then ran DD-RSH-CAM on three of the defect's structures and on the perfect cell, with the atoms held. Those are the states that were stable in r²SCAN or might become so, and the hybrid hasn't tested any other charge. The valence-band top is the perfect cell's highest level, moved by r²SCAN's step from its k-point to the true top, and the gap of 2.5 eV is DD-RSH-CAM's by our DFT code. These values leave out spin–orbit coupling, which narrows the ground state's gap by 0.24 eV. DD-RSH-CAM's share of exact exchange falls from 100% at short range to 14% at long range, which is the inverse of the crystal's electronic permittivity, and is half way between at 0.4 Å.", "As the Fermi level rises through the gap, the defect's charge goes from +1 to 0, then −1. (+1/0) lies 1.47 eV above the valence-band top and 1.04 eV below the conduction-band bottom. (0/−1) lies 1.69 eV above the valence-band top and 0.82 eV below the conduction-band bottom.", "Counting from the valence-band top, the study from r²SCAN+rVV10's energies, in HSE06's gap of 2.2 eV, has (+1/0) at 1.23 eV; (0/−1) at 1.50 eV. That puts (+1/0) 0.95 eV and (0/−1) 0.68 eV below HSE06's conduction-band bottom.", "At a charge of +1, it has 4 Te at 2.80 Å, where In had 4 Te at 2.81 Å. At a charge of 0, with one unpaired electron and 86% of the atoms' spin on one Sn and four Te, it has 4 Te at 2.91 Å, where In had 4 Te at 2.81 Å. At a charge of −1, it has 4 Te at 2.98 to 3.07 Å, where In had 4 Te at 2.81 Å, and lies 0.4 Å off the site.", "The charge 0 is stable by only 0.11 eV, which is within this method's error, so it may not be stable at all."]}, "run_times": {"this_property": ["Our DFT code, r²SCAN DFPT permittivity and Born charges with their ground state (7 atoms, 75 k-points, 7×7×7 k-mesh for the density and further k-points of its own for the field's response): 62 s on 16 vCPUs (AMD EPYC).", "Our DFT code, RPA@r²SCAN dielectric matrix at one q-point with its ground state (7 atoms, 4 k-points, 979 empty bands, 150 eV screening cutoff): 88 s on 16 vCPUs (Intel Xeon).", "Our DFT code, DD-RSH-CAM single point (7 atoms, 4×4×4 k-mesh): 2.0 min on 16 vCPUs (Intel Xeon).", "Our DFT code, DD-RSH-CAM's screened stand-in single point with band energies (7 atoms, 4×4×4 k-mesh, bands at 2 k-points): 83 s on 16 vCPUs (Intel Xeon).", "Our DFT code, r²SCAN single point, 2 runs (7 atoms): 9 s (36 k-points) and 17 s (200 k-points) on 4 vCPUs (AMD EPYC).", "Our DFT code, r²SCAN single point with band energies, 2 runs (7 atoms, 36 k-points): 12 s (bands at 27 k-points) and 20 s (bands at 62 k-points) on 4 vCPUs (AMD EPYC).", "Our DFT code, HSE06 single point with band energies (7 atoms, 4×4×4 k-mesh, bands at 2 k-points): 43 s on 16 vCPUs (AMD EPYC).", "Our DFT code, r²SCAN single point with band energies (7 atoms, 75 k-points, bands at 4 k-points): 11 s on 4 vCPUs (Intel Xeon 6975P-C).", "Our DFT code, r²SCAN DFPT Γ-point phonons, permittivity and Born charges with their ground state (7 atoms, 75 k-points, 7×7×7 k-mesh for the density and further k-points of its own for the field's response): 2.9 min on 4 vCPUs (AMD EPYC).", "pydefect, finite-size charge corrections, 12 runs: 2 to 3 s each on 4 vCPUs (AMD EPYC), summing to 34 s.", "Its runs, timed or not, include those on the perfect crystal, and the semilocal search for the defect's structures."]}}